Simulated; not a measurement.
{"formula": "MgMn4Rh5", "space_group": "P4/mmm", "property": "orbital make-up of the electronic states", "method": {"name": "r²SCAN, with Löwdin's projections of the states", "program": "our DFT code", "known_error": "In our tests on 61 crystals, our DFT code and VASP agreed within 0.05 eV on a centre and 1 point on a share nine times in ten, but another choice of orbitals often changes a share by 10 to 60% of itself, and typically moves a centre by 0.1 eV, or by 0.3 for an early metal's d and 0.7 for a metal's p."}, "notes": ["Our DFT code projects the states on free atoms' orbitals, made orthogonal by Löwdin's method, and our own script averages over energy, so counts and shares are approximate.", "A shell's centre is the mean energy of the middle 80% of its filled states, over all its element's atoms, and its marks are the means around their 10% and 90% points. Its count includes its share of the bonds, so a formally empty shell has one too.", "Energies are from the Fermi level, and states are counted down to −12 eV. A shell may have gaps between its marks, so its centre is a mean and needn't be a level. Weight in a distant band can pull a mark far out, and the centre too.", "Densities of states are of both spins, and are converged to about 5%, except beside narrow peaks and in dips. Those at the Fermi level are averaged over about 0.1 eV, so beside a steep edge they take in its tail.", "The rest of the states lies in shells that aren't named, such as most elements' outer s, or in no orbital, as between the atoms. Most metals' empty p shells aren't projected on, so their neighbours' counts and shares take in part of that weight.", "The remaining notes are on the crystal's structure and ground state.", "r²SCAN can give a metal moments that are too large, or that the real one lacks, and can choose the wrong order.", "r²SCAN's large moments on Mn made several metals' volumes over 5% too large in our tests."], "values": {"filled_shells": {"Mn 3d": {"electrons_per_atom": 5.5, "centre_eV": -2.64, "lower_mark_eV": -4.5, "upper_mark_eV": -0.8}, "Rh 4d": {"electrons_per_atom": 8.5, "centre_eV": -2.46, "lower_mark_eV": -4.4, "upper_mark_eV": -0.8}}, "states_at_the_fermi_level_per_eV_per_atom": 0.71, "mean_states_per_eV_per_atom_in_ranges_from_the_fermi_level": {"−1.5 to 0 eV": 1.26, "−0.3 to 0 eV": 0.81, "0 to 0.3 eV": 0.66, "0 to 1.5 eV": 0.35}, "shares_at_the_fermi_level_percent": {"Rh 4d": 55, "Mn 3d": 30, "the rest": 15}, "states_at_the_fermi_level_per_eV_per_atom_of_its_element": {"Mn 3d": 0.53, "Rh 4d": 0.78}}, "structure": {"cell": {"a": 3.041, "c": 15.147}, "sites": [["Mg", "1a", 0, 0, 0], ["Mn", "2g", 0, 0, 0.2026], ["Mn", "2g", 0, 0, 0.4007], ["Rh", "1d", 0.5, 0.5, 0.5], ["Rh", "2h", 0.5, 0.5, 0.1058], ["Rh", "2h", 0.5, 0.5, 0.3024]], "relaxed_in": "r²SCAN", "starting_structure": "a calculated one from the Alexandria database"}, "ground_state": {"method": "r²SCAN", "program": "our DFT code", "energy_above_hull_meV_per_atom": 2, "magnetic_order": "antiferromagnetic"}, "notes_on_the_results": {"notes": ["Within 1.5 eV of the Fermi level the density of states, per eV and atom and averaged over about 0.1 eV, is highest (2.25) at the lower end of that range. Within 1.5 eV of the Fermi level it is lowest (0.20) at +1.00 eV."]}, "run_times": {"this_property": ["Our DFT code, r²SCAN single point with density of states (20 atoms, 432 k-points, 1,452-point k-mesh for the density of states, spin-polarised): 1.7 min on 16 vCPUs (AMD EPYC)."]}}